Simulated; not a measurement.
{"formula": "PdPt3", "space_group": "I4/mmm", "property": "optical response and colour of a metal", "method": {"name": "r²SCAN", "program": "dft", "known_error": "In our tests on 21 metals, its reflectance near 633 nm missed the measured one by 4 percentage points in the median, but by 19 to 28 in copper, TiN and AuAl₂, and in an earlier test by 38 in VN."}, "notes": ["The spectrum is that of independent particles, without local fields or spin–orbit coupling. The free electrons' damping isn't calculated, but taken as 0.1 eV. The transitions between bands are smeared by 0.1 eV, and their lifetimes, which would smooth peaks and dips, are left out.", "A reflectance is a flat surface's at normal incidence, and the colour is that of its mirror reflection in daylight. They and ε are means over polarisations. The film is free-standing and has that mean ε, and the sunlight is AM1.5G. The sphere is far smaller than the wavelength, and a value for a range is a mean over photon energy.", "These are the figures of the magnetic order that is given, and can change much with that order. The plasma energy and colour can be far off if the moments are false.", "The lowest plasmon is taken as the first energy at which ε₁ rises through zero with an ε₂ under 2, or under 5 if that zero is sharp."], "caution": "The crystal's structure or ground state is in some doubt; see the notes after the results.", "values": {"unscreened_plasma_energy_of_free_electrons_eV": 6.94, "least_unscreened_plasma_energy_over_polarisations_eV": 6.44, "polarisation_of_plasmon_and_onset": "across c", "lowest_plasmon_eV": null, "interband_onset_eV": null, "reflectance_percent": {"450 nm": 71, "550 nm": 76, "633 nm": 78, "650 nm": 78}, "permittivity_at_633_nm": {"ε1": -24, "ε2": 24}, "interband_ε2": {"0.5 eV": 160, "0.75 eV": 73, "1 eV": 50, "1.25 eV": 38, "1.5 eV": 31, "2 eV": 22, "3 eV": 11, "5 eV": 4.4}, "plasmonic_quality_−ε1/ε2_at_633_nm": 1.0, "colour_CIELAB": {"L*": 90, "a*": 0, "b*": 4, "C*": 4}, "sunlight_absorbed_by_an_opaque_piece_percent": 21, "daylight_through_a_10_nm_film_percent": 18, "width_of_hyperbolic_range_eV": 0.0, "absorption_of_a_small_sphere_in_water_um2_per_um3": {"400 to 700 nm": 11, "700 to 1350 nm": 2.1}, "mean_interband_ε2_from_800_to_2500_nm": 60}, "structure": {"cell": {"a": 3.936, "c": 7.845}, "sites": [["Pd", "2a", 0, 0, 0], ["Pt", "2b", 0, 0, 0.5], ["Pt", "4d", 0, 0.5, 0.25]], "relaxed_in": "r²SCAN", "starting_structure": "a calculated one from the Materials Project"}, "ground_state": {"method": "r²SCAN", "program": "dft", "energy_above_hull_meV_per_atom": 0, "magnetic_order": "ferromagnetic"}, "notes_on_the_results": {"notes": ["The free electrons' plasma energy is 6.94 eV (7.2 across c and 6.4 along c). The plasmon is given for light polarised across c, where the crystal conducts best. That polarisation's ε₁ first rises through zero at 6.33 eV, but with an ε₂ of 3.4 that is too damped to count as a plasmon. With such a loss a zero counts only if its width is under a fifth of its energy, and this one's width is 5.07 eV. That polarisation has no plasmon up to 24 eV.", "For light polarised across c, the ε₂ of the transitions between bands is already over 1 at 0.3 eV, the lowest energy that is looked at, so no onset is given.", "The absorption of a small sphere of it in water has no strong, clear peak between 0.5 and 5 eV, but rises to 119 μm² per μm³ by 5 eV. The sphere's plasmon needs ε₁ near −3.5 and a small ε₂.", "From 6.33 eV to 6.56 eV, ε₁ is negative for one polarisation and positive for another. But to count as hyperbolic it has to be larger in size than ε₂ in both, and no such range is 0.05 eV wide. Within that stretch it comes nearest at 6.46 eV, where ε is 0.11 + 3.6i across c and −0.11 + 3.6i along c.", "The remaining notes are on the crystal's structure and ground state.", "DFT often gives a metal weak moments that the real one lacks, so this one's may not be real.", "The moments vanish in a run with spin–orbit coupling, so the magnetic order that is given may exist only without it."]}, "run_times": {"this_property": ["r²SCAN single point with independent-particle optics (4 atoms, 3,456 k-points, 40 empty bands, spin-polarised): 31 min on 4 vCPUs (AMD EPYC)."]}}